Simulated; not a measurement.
{"formula": "SrBiS2F", "space_group": "P4/nmm", "property": "point defect", "of": {"defect": "F on S's site", "site": ["S", "2c", 0.25, 0.25, 0.81]}, "method": {"name": "r²SCAN+rVV10 supercell at one k-point, searched from several starting structures in PBEsol, corrected for its size, and set against HSE06's band edges", "program": "VASP 6.6.1, with our DFT code for the band edges and the permittivity, and pydefect 0.10.1 for the correction", "known_error": "This sort of defect wasn't checked systematically, but donors' levels deeper than 0.1 eV were 0.4 eV from measured ones on average, and anion vacancies' 0.6 eV; formation energies were 0.5 eV off for Schottky and Frenkel pairs, nearly all in halides, and a like calculation of neutral oxygen vacancies was 0.8 eV off."}, "notes": ["Only the nearest neighbours are listed, so longer bonds may be left out.", "The remaining notes are on the crystal's structure and ground state.", "The ground state's two gaps alone don't show whether spin–orbit coupling has inverted the bands.", "Without spin–orbit coupling, the gap in r²SCAN+rVV10 of a compound of Pb, Bi or Po can be far wider than the real one, as it is in PbTe and Bi₂Te₃.", "With spin–orbit coupling a gap in r²SCAN+rVV10 is usually too narrow, unless the bands are inverted, so it needn't be nearer the real one than the gap without."], "caution": "Some of these results are doubtful; see the notes after them.", "structure": {"origin_choice": 2, "cell": {"a": 4.03, "c": 13.905}, "sites": [["Sr", "2c", 0.25, 0.25, 0.1031], ["Bi", "2c", 0.25, 0.25, 0.6315], ["S", "2c", 0.25, 0.25, 0.3891], ["S", "2c", 0.25, 0.25, 0.81], ["F", "2a", 0.75, 0.25, 0]], "relaxed_in": "r²SCAN+rVV10", "starting_structure": "a measured one from the Crystallography Open Database"}, "values": {"host_band_gap_eV": 1.22, "stable_charges": [1, 0], "further_charges_may_be_stable": true, "transition_levels": [{"charges": "+1/0", "above_valence_band_eV": 1.22, "below_conduction_band_eV": 0.0, "kind": "shallow donor"}], "formation_energy_with_fermi_level_at_valence_band_top_eV": {"+1": -0.34, "0": 0.88}, "formation_energy_with_fermi_level_in_mid_gap_eV": 0.27, "growth_for_these_energies": {"favours_the_defect": "most", "chemical_potentials_from_elements_at_0_K_eV": {"F": -4.24, "S": -0.76}, "in_equilibrium_with": ["elemental Bi", "solid Bi₂S₃ from the Materials Project", "solid SrF₂ from the Materials Project"]}, "opposite_growth": {"chemical_potentials_from_elements_at_0_K_eV": {"F": -3.88, "S": 0.0}, "in_equilibrium_with": ["solid SrBiS₃ (structure by analogy)"], "adds_to_formation_energy_eV": 0.41}}, "ground_state": {"method": "r²SCAN+rVV10", "program": "our DFT code", "energy_above_hull_meV_per_atom": 0, "magnetic_order": "none"}, "notes_on_the_results": {"notes": ["By its imaginary polar vibration the perfect crystal would distort at 0 K, and these numbers are for the undistorted form.", "Charges from +1 to −1 were calculated, in a supercell of 80 atoms whose images lie 11.4 Å apart. There, at one mean-value k-point, away from Γ, VASP relaxed eleven defect structures with PBEsol, and then, with r²SCAN+rVV10, the best at each charge that the defect held. A relaxation stops, often at its first step in the second functional, once it is predicted to gain under 4 meV more in the first or 8 meV in the second, and that gain is counted. One that runs out of steps may have up to 50 meV left. The size correction (after Kumagai and Oba) uses a static permittivity taken as 15 to over 200 by axis. In our DFT code's perturbation theory with r²SCAN a polar vibration is imaginary, at 76i cm⁻¹, so the crystal has no static permittivity of its own, and that vibration is taken as real and very soft. Of two sites it is on the one that is lowest at a charge of +1, by 1.07 eV in PBEsol. Its other charges were started only there, and on another site its levels may differ.", "Aligned by the mean electrostatic potential, HSE06's valence-band top lies 0.19 eV below r²SCAN+rVV10's, and its conduction-band bottom 0.04 eV above r²SCAN+rVV10's, whose gap is 1.00 eV with the supercell's settings. These values leave out spin–orbit coupling, which narrows the ground state's gap by 0.51 eV. Unless it is said below, a deep level stays put while those edges move, so its depth changes by that edge's shift.", "The level (+1/0) is shallow: no deeper state of its electron was found by a search that began in PBEsol, and a hydrogen-like model with a calculated band mass of 0.24 free-electron masses binds it by under 0.01 eV.", "At a charge of +1, it has 1 Bi at 2.32 Å and 2 Sr at 2.89 Å, where S had 1 Bi at 2.48 Å and 4 Sr at 3.10 Å (of which 2 Sr are now 3.38 Å away), and lies 0.3 Å off the site.", "At a charge of −1 the extra electrons spread widely from each of the search's usual starting structures that settled in PBEsol, whose conduction band lies too low. So three distorted starting structures were relaxed again at a k-point where that band lies 1.14 eV higher. None gave a settled structure with those electrons localised in the gap. A DX centre isn't ruled out.", "F₂ is taken as no richer than at 1000 K and 1 bar, and all else is at 0 K. With the Fermi level less than 0.34 eV above the valence-band top its energy is below zero, so it would form until it had pushed the Fermi level back."]}, "run_times": {"this_property": ["Our DFT code, r²SCAN single point, 2 runs (10 atoms): 7 s (36 k-points) and 11 s (243 k-points) on 4 vCPUs (AMD EPYC).", "Our DFT code, r²SCAN single point with band energies, 6 runs (10 atoms): from 6 s (36 k-points, bands at 8 k-points) to 10 s (147 k-points, bands at 4 k-points) on 4 vCPUs (AMD EPYC), summing to 48 s.", "Our DFT code, HSE06 single point with band energies (10 atoms, 98 k-points, bands at 1 k-point): 52 s on 16 vCPUs (AMD EPYC).", "Our DFT code, r²SCAN DFPT Γ-point phonons, permittivity and Born charges with their ground state (10 atoms, 128 k-points, 2,000-point k-mesh for the density and further k-points of its own for the field's response): 80 s on 16 vCPUs (AMD EPYC).", "pydefect, finite-size charge corrections, 9 runs: 3 to 4 s each on 4 vCPUs (AMD EPYC), summing to 31 s.", "Its runs, timed or not, include those on the perfect crystal, and any on an element, but not those behind its hull of competing phases."]}}